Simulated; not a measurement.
{"material": "amorphous Ga₅₁Si₂₉W₂₀ oxide", "nominal_atomic_percent": {"Ga": 17.32, "O": 66.04, "Si": 9.85, "W": 6.79}, "how_its_cells_were_made": "The learned potential PET-MAD-S 1.6 cooled 6 melts of about 102 atoms (starting temperature 3600 to 4300 K) at 80 to 94 K/ps, with its pressure corrected to DFT's, to 45% of their starting temperature, and then to 300 K in a few ps. VASP, in r²SCAN+rVV10 without spin, then relaxed each glass's atoms and volume at 0 K. Springs kept the hot anions from pairing. So fast a quench leaves more disorder than a real glass has, and the composition may really crystallise or unmix.", "cell": "Number 5 of 6. One cell's values scatter about the glass's.", "atoms_in_the_cell": {"Ga": 18, "O": 68, "Si": 10, "W": 7}, "structure": {"method": "A learned potential's quench, last relaxed in r²SCAN+rVV10 by our DFT code.", "cubic_cell_side_angstrom": 11.429, "positions_angstrom": {"Ga": [[6.86, 5.64, 8.32], [5.01, 7.9, 7.37], [2.46, 9.08, 6.84], [5.27, 6.57, 10.79], [6.52, 1.09, 9.83], [4.76, 10.02, 4.72], [7.57, 4.23, 5.6], [2.42, 8.82, 9.72], [11.3, 9.17, 5.75], [0.04, 6.48, 6.87], [4.68, 1.11, 6.88], [9.7, 6.23, 1.75], [10.8, 9.38, 8.69], [6.97, 0.9, 4.6], [9.34, 2.76, 10.54], [1.82, 1.46, 2.01], [0.42, 3.99, 8.67], [7.77, 2.21, 7.6]], "O": [[9.57, 1.12, 0.06], [8.22, 6.91, 8.39], [8.71, 5.46, 5.01], [10.47, 5.28, 7.95], [2.4, 1.22, 5.6], [8.18, 8.98, 2.47], [9.37, 5.7, 10.34], [1.4, 5.27, 2.93], [8.0, 6.21, 1.11], [10.94, 10.17, 10.41], [5.48, 0.2, 5.52], [1.92, 7.5, 10.76], [6.71, 5.42, 10.26], [11.26, 1.3, 5.91], [5.86, 1.47, 0.02], [9.23, 1.1, 7.54], [4.39, 2.93, 6.51], [10.66, 4.78, 1.53], [5.99, 9.26, 3.63], [10.34, 9.47, 4.24], [8.31, 3.73, 0.24], [1.11, 7.91, 6.43], [7.92, 8.05, 4.87], [1.28, 9.67, 8.45], [7.98, 10.82, 4.49], [2.57, 1.81, 9.73], [4.11, 8.82, 5.94], [10.81, 7.56, 8.81], [3.59, 1.39, 1.6], [5.53, 7.46, 0.95], [0.34, 5.49, 5.41], [3.44, 10.84, 3.87], [10.09, 7.55, 6.1], [3.47, 8.37, 8.29], [1.15, 0.46, 3.36], [1.21, 3.21, 4.58], [3.81, 5.68, 10.39], [1.23, 3.13, 7.24], [5.3, 3.75, 1.47], [2.97, 5.13, 5.02], [1.59, 5.14, 0.31], [8.9, 9.54, 8.84], [6.51, 9.08, 7.42], [6.42, 1.47, 2.93], [10.93, 3.0, 9.82], [10.46, 10.47, 1.8], [7.55, 4.13, 7.46], [10.49, 7.79, 1.12], [6.05, 1.42, 8.06], [1.02, 2.97, 1.67], [1.11, 8.65, 2.79], [4.17, 2.86, 3.74], [0.39, 0.67, 8.41], [6.01, 10.22, 0.99], [9.98, 7.07, 3.45], [7.54, 2.35, 5.61], [7.94, 2.18, 9.5], [5.97, 4.7, 4.79], [6.55, 10.67, 9.7], [5.83, 7.86, 9.56], [3.39, 0.07, 7.74], [5.49, 6.17, 7.28], [10.57, 10.32, 7.03], [1.51, 5.37, 9.1], [7.75, 8.66, 11.07], [1.01, 0.59, 0.46], [1.5, 10.22, 5.56], [2.73, 10.57, 10.34]], "Si": [[9.68, 6.4, 8.91], [0.82, 4.53, 1.58], [1.4, 4.82, 4.47], [2.2, 5.92, 10.48], [8.05, 5.23, 11.24], [7.57, 9.36, 3.98], [2.11, 11.38, 4.55], [9.14, 6.99, 4.9], [1.14, 2.27, 5.9], [10.66, 0.54, 7.21]], "W": [[2.15, 0.31, 9.05], [10.83, 11.34, 0.28], [4.37, 3.95, 5.05], [7.2, 9.12, 9.09], [5.27, 2.05, 1.62], [10.86, 8.77, 2.62], [6.82, 8.74, 1.15]]}}, "density": {"method": "The volume that VASP's r²SCAN+rVV10 gave after the learned potential's quench.", "known_error": "It was 4% from the measured density (root mean square) in 45 oxide glasses and dense films.", "g_per_cm3": 4.35}, "thermal_conductivity": {"method": "Calculated by the harmonic theory of Allen and Feldman, in r²SCAN+rVV10 without spin, by our plane-wave PAW DFT code. That relaxed the cell's atoms again at its volume, to 0.003 eV/Å, and found its force constants by perturbation theory, at 500 eV and Γ. They were interpolated to 4×4×4 wavevectors, with the long-ranged forces of the Born charges. A mode's diffusivity sums its couplings to the others by the heat flux, and we gave that sum's delta function a Gaussian's standard deviation of 1.1 meV, which is four spacings of the lower half of the modes. The modes have Bose–Einstein statistics, and the structure is frozen at every temperature. Anharmonicity, the long free paths of sound waves, any electrons' heat and a film's interfaces are left out.", "known_error": "It usually reads low, and it failed its check on films. For about 55 bulk oxide glasses at room temperature, it gave a median 0.8 of the measured value, and 0.65 to 1.1 for eight in ten. About a quarter of those were measured as diffusivities, which we multiplied by our own heat capacities. For 19 oxide and nitride films the median was 0.8 too, but that range was 0.5 to 1.6, and it predicted the changes between one laboratory's films no better than assuming none. In–Zn and In–Ga–Zn oxides read 0.45 to 0.75, and no oxide of Hf or Zr could be checked. Other temperatures are nearly unchecked, and the cold values can be much lower still, as Si₃N₄'s was at 100 K.", "cautions": ["Some of these results are doubtful; see the notes after them."], "at_300_k_w_per_m_k": 0.514, "along_x_y_and_z_at_300_k_w_per_m_k": [0.49, 0.52, 0.532], "by_temperature_w_per_m_k": {"100 K": 0.31, "150 K": 0.395, "200 K": 0.449, "250 K": 0.486, "300 K": 0.514, "400 K": 0.552, "500 K": 0.576, "600 K": 0.591}, "notes_on_the_results": {"cautions": ["In this cell, some interpolated modes away from Γ are imaginary, and are left out."]}}, "dielectric_response": {"method": "Perturbation theory in r²SCAN+rVV10 by our DFT code, on a shifted 2×2×2 mesh, with the ions' part from the harmonic modes at Γ. One soft mode can dominate that part in a cell.", "known_error": "These weren't themselves checked against measurements. In 356 oxide cells both constants were a median 2% above those of a method in VASP, whose static constant erred by about 25% against measured oxides. That one was 1.6 to 1.8 times too high for five of nine films with much La or Zr, and only 0.4 to 0.6 of the four highest measured constants, those of Nb₂O₅, SrTa₂O₆, LaLuO₃ and a bismuth borate.", "electronic_dielectric_constant": 2.87, "static_dielectric_constant": 10.5, "mean_born_charges_e": {"Ga": 2.96, "O": -1.72, "Si": 3.3, "W": 4.37}}, "run_times": ["r²SCAN+rVV10 relaxation, perturbation theory with a field and Allen–Feldman sums in our DFT code (103 atoms): 597 s on 16 vCPUs (AMD EPYC)."]}